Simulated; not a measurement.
{"formula": "Tl3GdBr6", "space_group": "C2", "property": "effective masses", "method": {"name": "r²SCAN+rVV10 without spin–orbit coupling or phonons, as the bare bands' conductivity masses, averaged over each edge's carriers at 300 K", "program": "The DFT code and BoltzTraP2 26.3.1"}, "notes": ["A carrier's mass is the harmonic mean over directions.", "The distance to the next band is the least at one k-point, among the states within 0.1 eV of the edge.", "A density-of-states mass is that of one band with both spins which would hold as many carriers.", "Spin–orbit coupling on its heavy atoms can change the masses markedly.", "The moments are held in their order, which a real crystal may have lost at 300 K. Another order, even of nearly the same energy, can halve or double a heavy mass.", "Values are capped at 50 mₑ. A heavier mass is only rough, and the interpolation's noise can make it far too light.", "Coordinates of k are in the reciprocal axes of the conventional cell.", "The remaining notes are on the crystal's structure and ground state.", "Without spin–orbit coupling, the gap in r²SCAN+rVV10 of a halide of Tl or Pb is typically about 10% too narrow.", "With spin–orbit coupling a gap in r²SCAN+rVV10 is usually too narrow, so it needn't be nearer the real one than the gap without.", "r²SCAN+rVV10 can choose the wrong magnetic order, or give one to a crystal that really has none."], "caution": "Some of these results are doubtful; see the notes after them.", "structure": {"cell": {"a": 8.029, "b": 13.914, "c": 7.384, "beta": 112.96}, "sites": [["Tl", "2a", 0, 0, 0], ["Tl", "2a", 0, 0.3323, 0], ["Tl", "2b", 0, 0.8444, 0.5], ["Gd", "2a", 0, 0.662, 0], ["Br", "4c", 0.2058, 0.6631, 0.7629], ["Br", "4c", 0.2334, 0.8066, 0.2372], ["Br", "4c", 0.2297, 0.52, 0.2436]], "relaxed_in": "r²SCAN+rVV10", "starting_structure": "a calculated one, made by putting other elements into a structure from the Materials Project or the Crystallography Open Database and relaxing it with the learned potential PET-OMat"}, "values": {"electron_mass_mₑ": "over 50", "electron_masses_by_direction_mₑ": {"along [101]": "over 50", "at 4° from [10−1]": "over 50", "along b": "over 50"}, "electron_density_of_states_mass_mₑ": 22, "effective_density_of_conduction_states_at_300_K_per_cm3": 2.6e+21, "conduction_bottom_at": "Γ", "distance_to_the_next_conduction_band_of_its_spin_eV": 0.04, "distance_to_the_conduction_bottom_of_the_other_spin_eV": 0.51, "hole_mass_mₑ": 1.3, "hole_masses_by_direction_mₑ": {"along b": 0.87, "at 7° from the normal to the bc plane": 1.4, "at 7° from c": 2.5}, "hole_density_of_states_mass_mₑ": 1.1, "effective_density_of_valence_states_at_300_K_per_cm3": 3.1e+19, "valence_top_at": "zone-boundary point k = (0, 1, 0)", "distance_to_the_next_valence_band_of_its_spin_eV": 0.17, "distance_to_the_valence_top_of_the_other_spin_eV": 0.06}, "ground_state": {"method": "r²SCAN+rVV10", "program": "dft", "energy_above_hull_meV_per_atom": 73, "magnetic_order": "ferromagnetic", "kind_of_order_is_decided_in_this_method": false}, "notes_on_the_results": {"notes": ["Electrons, whose edge lies at Γ: 1100 mₑ along [101], 1400 at 4° from [10−1] and 2400 along b, with a harmonic mean of 1400. Their density-of-states mass, that of one band with both spins which would hold as many carriers as all their valleys do, is 22.2 mₑ. At the edge's own wavevector, the next band of its spin lies 0.06 eV higher. Among the states within 0.1 eV of the edge, that vertical distance falls to about 0.04 eV. The other spin's edge lies about 0.51 eV higher.", "HSE06 puts the conduction bottom in the other spin, so the electrons' masses may differ from these.", "The conduction bottom is probably gadolinium's empty 4f level, as it chiefly was in 161 of the 162 similar crystals with such heavy electrons whose edges we analysed. The electrons' masses then depend strongly on where that level falls, and in one repeat a second code's was nearly three times as heavy.", "The remaining notes are on the crystal's structure and ground state.", "Another structure of this formula, one built by analogy with a form of Tl₃YBr₆, in space group P2_1/c, lies 37 meV per atom below the crystal.", "The magnetic order is undecided, since the lowest states are too close to rank with confidence. The spins lie 7.4 Å or more apart and hardly couple, so they would be paramagnetic at all but the lowest temperatures."], "on_the_method": {"known_error": "We have no test on magnets or on bands as narrow as its electrons', whose masses depend strongly on the functional, and whose real carriers often hop as small polarons."}}, "run_times": {"this_property": ["r²SCAN+rVV10 single point with band energies, 5 runs (10 atoms, 120 k-points, spin-polarised): from 13 s (bands at 46 k-points) to 59 s (bands at 264 k-points) on 16 vCPUs, summing to 3.1 min.", "BoltzTraP2, band interpolation and Boltzmann transport (10 atoms, 12 bands, 557 irreducible k-points): 5 s on 4 vCPUs (AMD EPYC).", "Together these used 51 vCPU-minutes."]}}